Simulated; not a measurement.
{"formula": "ScWMn4", "space_group": "F-43m", "property": "magnetocrystalline anisotropy and orbital moments", "method": {"name": "r²SCAN with spin–orbit coupling, in the projected form, by second variation, summed by tetrahedra, without the spins' canting", "program": "dft", "known_error": "On 20 ferromagnetic metals in our tests, given their measured structures and orders, it had the measured easy direction for 16 and the anisotropy constant within a factor of two for 10, but another order can reverse its sign. r²SCAN has no unique form for spins that can tilt. On 60 random magnets with small cells, in the DFT code but with smearing, older PAW data and coarser k-meshes, the spin–orbit part in its multicollinear form, which we trust less, differed from the projected form's by a median of 21%, and had the other sign for 6."}, "notes": ["With so heavy an element, second variation can be a third off a self-consistent result.", "The anisotropy is for 0 K, and includes the dipolar energy. We haven't tested the orbital moments against measurements.", "The remaining notes are on the crystal's structure and ground state.", "r²SCAN can give a metal moments that are too large, or that the real one lacks, and can choose the wrong order.", "r²SCAN's large moments on Mn made several metals' volumes over 5% too large in our tests."], "caution": "The crystal's structure or ground state is in some doubt; see the notes after the results.", "structure": {"cell": {"a": 7.075}, "sites": [["Sc", "4a", 0, 0, 0], ["W", "4c", 0.25, 0.25, 0.25], ["Mn", "16e", 0.6247, 0.6247, 0.6247]], "relaxed_in": "r²SCAN", "starting_structure": "a calculated one from the Alexandria database"}, "values": {"anisotropy_constant_MJ_per_m3": 7.08, "anisotropy_energy_meV_per_magnetic_atom": 0.98, "easy_axis": "b", "hard_axis": "c", "direction_is_clear_of_the_k_point_error": true, "orbital_moments_μB": {"spins along b": {"Mn": 0.018}, "spins along a": {"Mn": 0.012}}}, "ground_state": {"method": "r²SCAN", "program": "dft", "energy_above_hull_meV_per_atom": 162, "magnetic_order": "antiferromagnetic"}, "notes_on_the_results": {"notes": ["In the calculated order, spins are opposed in 2/3 of the Mn–Mn pairs at 2.50 Å. The real crystal's pattern can be another.", "Spin–orbit coupling is added to the collinear state by second variation. In r²SCAN the spin moments within atomic spheres are Mn ±3.06 μB.", "The easiest direction is b. Spins along a cost 0.98 meV per magnetic atom more, and along c, the hardest, 1.19. The barrier between the first two is K = 7.08 MJ/m³, to within about 0.54 from the k-points and how they are summed. The order has less symmetry than the crystal, and this is for the domain whose spins are reversed by the shortest step along [011] and kept by that along [110].", "In meV per magnetic atom, the energy along a less that along b is made of +0.83 from spin–orbit coupling in second variation with smearing, +0.15 from removing the smearing and +0.00 from the dipolar fields between the atoms (without a sample's shape). Half the change in each element's spin–orbit energy is Sc −0.03, W +1.16, Mn −0.20. That splits what two elements cause together equally between them, and would add up to the first part if second order were exact.", "Orbital moments are means over a site's atoms, projected on orthogonalised (Löwdin) atomic orbitals, in second variation, and positive where parallel to the atom's spin.", "The dipolar part is summed over the spin density of the run without spin–orbit coupling. It leaves out each atom's field on itself, taking an atom to be all the points that lie nearest to it.", "In its projected form, r²SCAN sees the spin density only along the direction that is being tested, so a tilt of the spins away from that direction has no exchange field. Symmetry lets the spins cant when they lie along some of these directions. The projected form leaves out the energy of that canting, which can exceed the whole anisotropy, and reverse its sign.", "The finest k-mesh has 5,832 points. The directions' energies are summed on it by tetrahedra, which have no smearing but converge more slowly with the k-mesh. The density, the spin and orbital moments and the elements' shares have a Gaussian smearing of 0.1 eV. The PAW data and the cutoff, of 528 eV, are the defaults of the DFT code.", "The remaining notes are on the crystal's structure and ground state.", "In its magnetic order, a distortion strains the crystal by up to 1.6% and shifts atoms by up to 0.04 Å, which is averaged out in the structure that is given."]}, "run_times": {"this_property": ["r²SCAN single point (12 atoms, 216 k-points, spin-polarised): 33 s on 8 vCPUs (Intel Xeon).", "NumPy and SciPy, dipolar sum over the spin density: 4 s on 8 vCPUs (Intel Xeon).", "r²SCAN single point with force-theorem magnetic anisotropy, continued from the converged state, 2 runs (12 atoms, 216 k-points, spin-polarised): 5.2 min (1,728-point k-mesh for the non-self-consistent bands) and 12 min (5,832-point k-mesh for the non-self-consistent bands) on 8 vCPUs (Intel Xeon).", "Together these used 2.4 vCPU-hours."]}}